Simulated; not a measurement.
{"formula": "Ca3Al3TaSi2O14", "space_group": "P321", "property": "orbital make-up of the electronic states", "method": {"name": "r²SCAN, with Löwdin's projections of the states", "program": "our DFT code", "known_error": "In our tests on 61 crystals, our DFT code and VASP agreed within 0.05 eV on a centre and 1 point on a share nine times in ten, but another choice of orbitals often changes a share by 10 to 60% of itself, and typically moves a centre by 0.1 eV, or by 0.3 for an early metal's d and 0.7 for a metal's p."}, "notes": ["Our DFT code projects the states on free atoms' orbitals, made orthogonal by Löwdin's method, and our own script averages over energy, so counts and shares are approximate.", "A shell's centre is the mean energy of the middle 80% of its filled states, over all its element's atoms, and its marks are the means around their 10% and 90% points. Its count includes its share of the bonds, so a formally empty shell has one too.", "What a shell has below the lowest energy that is counted, as in the 2s bands of N, O and F, is left out, so its count can be short.", "Energies are from the valence-band top, and states are counted down to −12 eV. A shell may have gaps between its marks, so its centre is a mean and needn't be a level. Weight in a distant band can pull a mark far out, and the centre too.", "The shares of the highest filled and the lowest empty state are means over any states that are degenerate with them. Those within 0.3 eV can differ, since a flatter band nearby can outweigh that state.", "The rest of the states lies in shells that aren't named, such as most elements' outer s, or in no orbital, as between the atoms. Most metals' empty p shells aren't projected on, so their neighbours' counts and shares take in part of that weight.", "The empty d shell of Ca is projected on for the shares, and not for the counts.", "The d shell of Ca is wide enough to take in part of the neighbours' states, so its weight in the filled states can be too high.", "These states are calculated without spin–orbit coupling, which would split Ta 5d.", "The remaining notes are on the crystal's structure and ground state.", "In a wide-gap oxide of Ti, V, Nb, Ta, Mo or W, the gap in r²SCAN is typically 0 to 15% below the measured edge of absorption, by our tests."], "values": {"filled_shells": {"Al 3p": {"electrons_per_atom": 0.7, "centre_eV": -3.52, "lower_mark_eV": -5.1, "upper_mark_eV": -1.7}, "Ta 5d": {"electrons_per_atom": 2.3, "centre_eV": -3.54, "lower_mark_eV": -4.8, "upper_mark_eV": -1.6}, "Si 3p": {"electrons_per_atom": 0.9, "centre_eV": -3.86, "lower_mark_eV": -5.2, "upper_mark_eV": -1.7}, "O 2p": {"electrons_per_atom": 5.2, "centre_eV": -2.18, "lower_mark_eV": -4.7, "upper_mark_eV": -0.4}}, "shares_within_0.3_eV_of_the_valence_band_top_percent": {"O 2p": 95, "Ca 3d": 2, "Si 3p": 1, "the rest": 2}, "shares_within_0.3_eV_of_the_conduction_band_bottom_percent": {"Ta 5d": 72, "O 2p": 17, "Al 3p": 2, "Ca 3d": 2, "the rest": 7}, "shares_of_the_highest_filled_state_percent": {"O 2p": 97, "Ca 3d": 1, "the rest": 1}, "shares_of_the_lowest_empty_state_percent": {"Ta 5d": 67, "O 2p": 11, "Al 3p": 5, "Ca 3d": 3, "the rest": 13}}, "structure": {"cell": {"a": 8.02, "c": 4.909}, "sites": [["Ca", "3e", 0.4231, 0, 0], ["Al", "3f", 0.7428, 0, 0.5], ["Ta", "1a", 0, 0, 0], ["Si", "2d", "1/3", "2/3", 0.456], ["O", "2d", "1/3", "2/3", 0.7816], ["O", "6g", 0.0918, 0.227, 0.7586], ["O", "6g", 0.1551, 0.6833, 0.3199]], "relaxed_in": "r²SCAN", "starting_structure": "a calculated one from the Materials Cloud three-dimensional crystals database, as copied in the data set Massive Atomic Diversity"}, "ground_state": {"method": "r²SCAN", "program": "our DFT code", "energy_above_hull_meV_per_atom": 13, "magnetic_order": "none"}, "run_times": {"this_property": ["Our DFT code, r²SCAN single point with density of states, 2 runs (23 atoms, 80 k-points, 704-point k-mesh for the density of states): 18 to 52 s each on 16 vCPUs (AMD EPYC).", "Of these, the runs added for the analysis of the shells used 4.8 vCPU-minutes.", "Of these, the runs added for the analysis of the band edges used 14 vCPU-minutes."]}}